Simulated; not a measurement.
{"formula": "MgZn2(AsO4)2", "space_group": "P2_1/c", "property": "point defect", "of": {"defect": "Li on Mg's site"}, "method": {"name": "r²SCAN supercell at one k-point, searched from several starting structures in PBEsol, corrected for its size, and set against HSE06's band edges", "program": "VASP 6.6.1, with our DFT code for the band edges and the permittivity, and pydefect 0.10.1 for the correction", "known_error": "Twenty-four acceptors' levels were 0.26 eV from measured ones on average, and mostly too deep, and localised holes were up to 0.8 eV too deep; formation energies were 0.5 eV off for Schottky and Frenkel pairs, nearly all in halides, and a like calculation of neutral oxygen vacancies was 0.8 eV off."}, "notes": ["Charges from +1 to −1 were calculated, in a supercell of 78 atoms whose images lie 9.9 Å apart. There, at one mean-value k-point, away from Γ, VASP relaxed eight defect structures with PBEsol, and then, with r²SCAN, the best at each charge that the defect held. A relaxation stops, often at its first step in the second functional, once it is predicted to gain under 4 meV more in the first or 8 meV in the second, and that gain is counted. One that runs out of steps may have up to 50 meV left. The size correction (after Kumagai and Oba) uses a static permittivity of 6.4 to 8.3 by axis.", "The remaining notes are on the crystal's structure and ground state.", "The gap in r²SCAN is typically 20 to 30% too narrow, by our tests."], "caution": "Some of these results are doubtful; see the notes after them.", "values": {"host_band_gap_eV": 4.89, "stable_charges": [0, -1], "further_charges_may_be_stable": true, "transition_levels": [{"charges": "0/-1", "above_valence_band_eV": 1.51, "below_conduction_band_eV": 3.38, "kind": "hole localised at the defect"}], "formation_energy_with_fermi_level_at_valence_band_top_eV": {"0": 2.32, "-1": 3.83}, "formation_energy_with_fermi_level_in_mid_gap_eV": 1.38, "growth_for_these_energies": {"favours_the_defect": "most", "chemical_potentials_from_elements_at_0_K_eV": {"Li": -3.67, "Mg": -5.59}, "in_equilibrium_with": ["O₂ gas at 1000 K and 1 bar", "solid Zn₃(AsO₄)₂ from the Materials Project", "solid MgAs₂O₆ (structure by analogy)", "solid LiZnAsO₄ from the Materials Project"]}, "unpaired_electrons": {"0": 1, "-1": 0}, "capture_of_a_carrier": {"charge_before": 0, "captures": "electron", "zero_phonon_line_eV": 3.38, "relaxation_energy_eV": 1.02, "mean_phonon_energy_meV": 66, "huang_rhys_factor": 15.4, "classical_barrier_to_nonradiative_capture_eV": 1.36, "emission_peak_if_radiative_eV": 2.36, "emission_width_at_300_K_eV": 0.66}}, "structure": {"cell": {"a": 5.296, "b": 8.401, "c": 8.871, "beta": 119.76}, "sites": [["Mg", "2a", 0, 0, 0], ["Zn", "4e", 0.0175, 0.1388, 0.6127], ["As", "4e", 0.3536, 0.6939, 0.3062], ["O", "4e", 0.1762, 0.6278, 0.7436], ["O", "4e", 0.2132, 0.5668, 0.1357], ["O", "4e", 0.2753, 0.6365, 0.4595], ["O", "4e", 0.2847, 0.1982, 0.1155]], "relaxed_in": "r²SCAN", "starting_structure": "a calculated one from the Materials Project"}, "ground_state": {"method": "r²SCAN", "program": "our DFT code", "energy_above_hull_meV_per_atom": 0, "magnetic_order": "none"}, "notes_on_the_results": {"notes": ["Aligned by the mean electrostatic potential, HSE06's valence-band top lies 0.90 eV below r²SCAN's, and its conduction-band bottom 0.44 eV above r²SCAN's, whose gap is 3.55 eV with the supercell's settings. Unless it is said below, a deep level stays put while those edges move, so its depth changes by that edge's shift.", "At the level (0/−1) the hole is localised on a pair of O that were 2.63 Å apart. Its energy is taken from the orbital that it empties, in the distorted cell with that orbital filled, since r²SCAN would spread it out, and moves with the valence-band top from r²SCAN to HSE06. It isn't known whether the defect can turn positive, since no starting structure put a second hole into the first one's distortion.", "At a charge of −1, it has 6 O at 2.06 to 2.27 Å, where Mg had 6 O at 2.02 to 2.17 Å. At a charge of 0 the defect has the localised hole. It is shared by two O, which close from 2.63 to 2.44 Å and hold 49% and 21% of its orbital.", "At a charge of 0 the defect can capture an electron from the conduction-band bottom, which frees 3.38 eV. The atoms then move, by 2.7 amu^½ Å in mass-weighted distance, and give 1.02 eV to phonons, so the emission peaks at 2.36 eV. Of that relaxation, 0.35 eV is the correction for the cell's size, mostly for the ions' polarisation beyond it. The motion and its forces are only those within the cell. By the forces that set off that motion, the phonons' mean energy is 66 meV, and so the Huang–Rhys factor is 15. That makes the band 0.61 eV wide at half its height in the cold, and 0.66 eV at 300 K. The two states' parabolas cross 1.4 eV up, which is the classical barrier to capture without light. Any error in HSE06's gap passes into these energies. Stiff modes rule the phonons' mean energy, so the Huang–Rhys factor is a lower bound. In our tests in GaN, this method's emission peaks were 0.15 to 0.9 eV too low.", "By this method a hole also traps itself in the perfect crystal, by 0.83 eV, so no more than the rest of its depth binds it to the defect.", "O₂ is taken as no richer than at 1000 K and 1 bar, and all else is at 0 K. With the Fermi level less than 1.06 eV below the conduction-band bottom its energy is below zero, so it would form until it had pushed the Fermi level back.", "Only the nearest neighbours are listed, so longer bonds may be left out. HSE06 often makes so wide a gap too narrow, by a few tenths of an eV or, in the widest, by over 2 eV, so levels may lie further from one edge or both than is given, and one just inside the true gap may be missed. The edges' error also passes into the formation energies of charged states, and of those with a shallow or localised carrier."]}, "run_times": {"this_property": ["Our DFT code, r²SCAN single point (26 atoms, 36 k-points): 28 s on 4 vCPUs (Intel Xeon).", "Our DFT code, HSE06 single point with band energies (26 atoms, 20 k-points, bands at 4 k-points): 2.4 min on 16 vCPUs (Intel Xeon).", "Our DFT code, r²SCAN single point with band energies (26 atoms, 60 k-points, bands at 4 k-points): 6 s on 16 vCPUs (AMD EPYC).", "Our DFT code, r²SCAN DFPT Γ-point phonons, permittivity and Born charges with their ground state (26 atoms, 36 k-points, further k-points of its own for the field's response): 1.9 min on 16 vCPUs (Intel Xeon).", "pydefect, finite-size charge corrections, 17 runs: 2 to 4 s each on 4 vCPUs (AMD EPYC), summing to 47 s.", "Its runs, timed or not, include those on the perfect crystal, and any on an element, but not those behind its hull of competing phases."]}}